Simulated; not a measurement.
{"formula": "Cu2Fe5(PO4)6", "space_group": "P-1", "property": "orbital make-up of the electronic states", "method": {"name": "r²SCAN+U (U = 2.5 eV on Fe), with Löwdin's projections of the states", "program": "our DFT code", "known_error": "In our tests on eleven compounds of Cr to Ni, VASP's U, which acts on other orbitals than our DFT code's, gave the d states 1 to 9 points more of the valence edge, in one made the lowest empty state another band's, and moved the d states' centre up by up to 0.4 eV and the anion's p down by up to 0.6 in the five where those were compared, while another choice of orbitals often changes a share by 10 to 60% of itself."}, "notes": ["Our DFT code projects the states on free atoms' orbitals, made orthogonal by Löwdin's method, and our own script averages over energy, so counts and shares are approximate.", "A shell's centre is the mean energy of the middle 80% of its filled states, over all its element's atoms, and its marks are the means around their 10% and 90% points. Its count includes its share of the bonds, so a formally empty shell has one too.", "What a shell has below the lowest energy that is counted, as in the 2s bands of N, O and F, is left out, so its count can be short.", "Energies are from the valence-band top, and states are counted down to −12 eV. A shell may have gaps between its marks, so its centre is a mean and needn't be a level. Weight in a distant band can pull a mark far out, and the centre too.", "The U lowers the filled states of the shell that it acts on and raises the empty ones, so these figures depend on its size.", "The shares of the highest filled and the lowest empty state are means over any states that are degenerate with them. Those within 0.3 eV can differ, since a flatter band nearby can outweigh that state.", "The rest of the states lies in shells that aren't named, such as most elements' outer s, or in no orbital, as between the atoms. Most metals' empty p shells aren't projected on, so their neighbours' counts and shares take in part of that weight.", "The remaining notes are on the crystal's structure and ground state.", "r²SCAN+U can choose the wrong magnetic order, or give one to a crystal that really has none."], "caution": "The crystal's structure or ground state is in some doubt; see the notes after the results.", "values": {"filled_shells": {"Cu 3d": {"electrons_per_atom": 9.2, "centre_eV": -2.64, "lower_mark_eV": -5.3, "upper_mark_eV": -1.3}, "Fe 3d": {"electrons_per_atom": 5.7, "centre_eV": -6.41, "lower_mark_eV": -9.0, "upper_mark_eV": -2.2}, "P 3p": {"electrons_per_atom": 1.0, "centre_eV": -6.73, "lower_mark_eV": -8.6, "upper_mark_eV": -3.6}, "O 2p": {"electrons_per_atom": 5.1, "centre_eV": -4.54, "lower_mark_eV": -8.4, "upper_mark_eV": -1.9}}, "shares_within_0.3_eV_of_the_valence_band_top_percent": {"Fe 3d": 87, "O 2p": 6, "Cu 3d": 5, "the rest": 1}, "shares_within_0.3_eV_of_the_conduction_band_bottom_percent": {"Cu 3d": 65, "O 2p": 26, "Fe 3d": 4, "P 3p": 1, "the rest": 4}, "shares_of_the_highest_filled_state_percent": {"Fe 3d": 88, "O 2p": 7, "Cu 3d": 4, "the rest": 1}, "shares_of_the_lowest_empty_state_percent": {"Cu 3d": 67, "O 2p": 25, "Fe 3d": 2, "P 3p": 1, "the rest": 5}}, "structure": {"cell": {"a": 6.272, "b": 7.966, "c": 9.339, "alpha": 105.63, "beta": 107.71, "gamma": 100.96}, "sites": [["Cu", "2i", 0.2561, 0.8056, 0.2671], ["Fe", "1a", 0, 0, 0], ["Fe", "2i", 0.0488, 0.7219, 0.5253], ["Fe", "2i", 0.3851, 0.4522, 0.1182], ["P", "2i", 0.0936, 0.5926, 0.8315], ["P", "2i", 0.2357, 0.1472, 0.7729], ["P", "2i", 0.4004, 0.2284, 0.3727], ["O", "2i", 0.0215, 0.1926, 0.669], ["O", "2i", 0.0679, 0.5501, 0.654], ["O", "2i", 0.1138, 0.7862, 0.9178], ["O", "2i", 0.1229, 0.5357, 0.1629], ["O", "2i", 0.2081, 0.9471, 0.7076], ["O", "2i", 0.2358, 0.1998, 0.946], ["O", "2i", 0.2482, 0.274, 0.4677], ["O", "2i", 0.2798, 0.0371, 0.2393], ["O", "2i", 0.3104, 0.5363, 0.9144], ["O", "2i", 0.3625, 0.759, 0.5062], ["O", "2i", 0.4394, 0.3637, 0.2871], ["O", "2i", 0.4663, 0.2603, 0.7731]], "relaxed_in": "r²SCAN+U (U = 2.5 eV on Fe)", "starting_structure": "a calculated one from the Materials Project"}, "ground_state": {"method": "r²SCAN+U", "program": "our DFT code", "energy_above_hull_meV_per_atom": 0, "magnetic_order": "antiferromagnetic"}, "notes_on_the_results": {"notes": ["The remaining notes are on the crystal's structure and ground state.", "The electrons with a U may settle in several states, and this is the lowest that a search found in this cell.", "The crystal has moments on Cu, which has no U, and in our tests on such compounds the gap in r²SCAN+U was typically a third of HSE06's."]}, "run_times": {"this_property": ["Our DFT code, r²SCAN+U single point with density of states (74 atoms, 48 k-points, 280-point k-mesh for the density of states, spin-polarised): 18 min on 16 vCPUs (AMD EPYC)."]}}